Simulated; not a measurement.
{"formula": "Na3SiSe4", "space_group": "P2_1/c", "property": "point defect", "of": {"defect": "Na vacancy", "site": ["Na", "4e", 0.4278, 0.6118, 0.4788]}, "method": {"name": "HSE06 supercell at one k-point, with the atoms held where r²SCAN+rVV10 left them after a search in PBEsol, and corrected for its size", "program": "VASP 6.6.1, with our DFT code for the band gap and the permittivities, and pydefect 0.10.1 for the correction", "known_error": "This sort of defect wasn't checked systematically, but donors' levels deeper than 0.1 eV were 0.3 eV from measured ones on average, and anion vacancies' 0.5 eV; it binds localised holes less deeply than our study in r²SCAN, by up to 2 eV in the widest gaps."}, "notes": ["Charges from +3 to −1 were calculated, in a supercell of 128 atoms whose images lie 14.4 Å apart. There, at one mean-value k-point, away from Γ, VASP relaxed twelve defect structures with PBEsol, and then, with r²SCAN+rVV10, the best at each charge that the defect held. A relaxation stops, often at its first step in the second functional, once it is predicted to gain under 4 meV more in the first or 8 meV in the second, and that gain is counted. One that runs out of steps may have up to 50 meV left. The size correction (after Kumagai and Oba) uses a static permittivity of 8.1 to 8.5 by axis. Of three sites it is on the one that is lowest at a charge of +1, by 0.11 and 0.13 eV in PBEsol. Its other charges were started only there, and on another site its levels may differ. Of the six sites that Na has, only three were calculated.", "The remaining notes are on the crystal's structure and ground state.", "The gap in r²SCAN+rVV10 is typically 20 to 30% too narrow, by our tests."], "caution": "Some of these results are doubtful; see the notes after them.", "values": {"host_band_gap_eV": 2.73, "stable_charges": [0, -1], "further_charges_may_be_stable": true, "transition_levels": [{"charges": "0/-1", "above_valence_band_eV": null, "below_conduction_band_eV": null}]}, "structure": {"cell": {"a": 7.256, "b": 16.859, "c": 13.624, "beta": 98.96}, "sites": [["Na", "4e", 0.0137, 0.202, 0.2848], ["Na", "4e", 0.0537, 0.5505, 0.7185], ["Na", "4e", 0.2468, 0.0659, 0.5004], ["Na", "4e", 0.2972, 0.6703, 0.9913], ["Na", "4e", 0.4278, 0.6118, 0.4788], ["Na", "4e", 0.4272, 0.1727, 0.7675], ["Si", "4e", 0.1128, 0.2243, 0.0277], ["Si", "4e", 0.3923, 0.5265, 0.231], ["Se", "4e", 0.058, 0.1812, 0.6365], ["Se", "4e", 0.1403, 0.6808, 0.5753], ["Se", "4e", 0.139, 0.5662, 0.1266], ["Se", "4e", 0.1975, 0.1077, 0.1177], ["Se", "4e", 0.3233, 0.0323, 0.8674], ["Se", "4e", 0.3362, 0.2341, 0.4431], ["Se", "4e", 0.4072, 0.5431, 0.8469], ["Se", "4e", 0.4791, 0.1512, 0.2202]], "relaxed_in": "r²SCAN+rVV10", "starting_structure": "a calculated one from the Materials Project"}, "ground_state": {"method": "r²SCAN+rVV10", "program": "our DFT code", "energy_above_hull_meV_per_atom": 1, "magnetic_order": "none"}, "notes_on_the_results": {"notes": ["VASP then ran HSE06 on three of the defect's structures and on the perfect cell, with the atoms held. Those are the states that were stable in r²SCAN or might become so, and the hybrid hasn't tested any other charge. The valence-band top is the perfect cell's highest level, moved by r²SCAN's step from its k-point to the true top, and the gap of 2.7 eV is HSE06's by our DFT code.", "As the Fermi level rises through the gap, the defect's charge goes from 0 to −1. (0/−1) isn't settled: at a charge of 0, the study in r²SCAN, with self-interaction taken out, traps its hole, and the hybrid binds it less than that study does, and by under 0.6 eV if at all, on a structure from that study. It isn't known whether the defect can turn positive.", "Counting from the valence-band top, the study from r²SCAN+rVV10's energies, in the same gap, has (0/−1) at 1.00 eV. That study's energy at a charge of 0 isn't plain r²SCAN's, whose self-interaction tends to spread a carrier. The trapped hole's energy is taken from its orbital, as calculated in the same structure without that carrier.", "At a charge of −1, its 6 nearest Se (at first 2.88 to 3.20 Å away) move by up to 0.2 Å outwards and 0.1 Å inwards.", "With self-interaction taken out, the study in r²SCAN traps a hole 1.00 eV from the valence-band top, at a charge of 0. Methods can differ by half an eV or more on such a carrier, even on one structure.", "These further numbers aren't settled. A state at a charge of 0 isn't counted, since a carrier is bound less than in r²SCAN with its self-interaction taken out. If it is counted, then by HSE06's own states, at 0 and −1, (0/−1) lies 0.57 eV above the valence-band top.", "No starting structure put a second hole into the first one's distortion, so a state with two may lie lower than any here, which would deepen its level or add one.", "HSE06 often makes so wide a gap too narrow, by a few tenths of an eV or, in the widest, by over 2 eV, so levels may lie further from one edge or both than is given, and one just inside the true gap may be missed."]}, "run_times": {"this_property": ["Our DFT code, r²SCAN single point, 2 runs (64 atoms): 12 s (8 k-points) and 80 s (36 k-points) on 16 vCPUs.", "Our DFT code, r²SCAN single point with band energies, 3 runs (64 atoms): from 56 s (16 k-points, bands at 4 k-points) to 1.8 min (8 k-points, bands at 34 k-points) on 16 vCPUs (Intel Xeon), summing to 4.2 min.", "Our DFT code, HSE06 single point with band energies (64 atoms, 3 k-points, bands at 2 k-points): 11 min on 32 vCPUs (Intel Xeon).", "Our DFT code, r²SCAN DFPT Γ-point phonons, permittivity and Born charges with their ground state (64 atoms, 12 k-points, further k-points of its own for the field's response): 11 min on 16 vCPUs (AMD EPYC).", "pydefect, finite-size charge corrections, 30 runs: 2 to 7 s each on 4 vCPUs, summing to 1.7 min.", "Its runs, timed or not, include those on the perfect crystal, and the semilocal search for the defect's structures."]}}